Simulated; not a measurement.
{"formula": "Sr3Mg3Zn8", "space_group": "Immm", "property": "plasma frequency and Fermi velocity", "method": {"name": "r²SCAN", "program": "The DFT code and BoltzTraP2 26.3.1", "known_error": "In our tests on 28 metals, its plasma frequencies missed the measured ones by 13% in the median and were mostly too high, most of all in the magnets Fe and FeSn, at 1.7 and 2.6 times the measured."}, "notes": ["BoltzTraP2 interpolated the bands from 2349 irreducible k-points. The sums over the Fermi surface are at 300 K, without spin–orbit coupling. The plasma frequency is Drude's, unscreened. All electrons are taken to have one mean free path λ, which isn't calculated. Correlations that make electrons heavier are left out."], "values": {"plasma_frequency_eV": 3.84, "rms_fermi_velocity_1e5_m_per_s": 5.25, "resistivity_times_mean_free_path_1e-16_ohm_m2": 19.4, "lowest_plasma_frequency_eV": 3.43, "highest_plasma_frequency_eV": 4.42, "resistivity_times_mean_free_path_along_best_axis_1e-16_ohm_m2": 14.9, "resistivity_times_mean_free_path_along_worst_axis_1e-16_ohm_m2": 23.3}, "structure": {"cell": {"a": 4.632, "b": 9.346, "c": 14.131}, "sites": [["Sr", "2a", 0, 0, 0], ["Sr", "4i", 0, 0, 0.2964], ["Mg", "2d", 0.5, 0, 0.5], ["Mg", "4h", 0, 0.2042, 0.5], ["Zn", "8l", 0, 0.2739, 0.1439], ["Zn", "8l", 0, 0.3574, 0.3314]], "relaxed_in": "r²SCAN", "starting_structure": "a calculated one from the Alexandria database"}, "ground_state": {"method": "r²SCAN", "program": "dft", "energy_above_hull_meV_per_atom": 11, "magnetic_order": "none"}, "notes_on_the_results": {"notes": ["The plasma frequency is 4.42 eV along a, 3.58 along b and 3.43 along c, with a root mean square of 3.84. On their own k-mesh, these sums have 0.45 states per eV and atom at the Fermi level.", "The resistivity times λ is 14.9 × 10⁻¹⁶ Ω m² along a, 22.3 along b and 23.3 along c, with a harmonic mean of 19.4."]}, "run_times": {"this_property": ["r²SCAN single point with band energies, 10 runs (14 atoms, 144 k-points): from 10 s (bands at 54 k-points) to 63 s (bands at 1,174 k-points) on 16 vCPUs (AMD EPYC), summing to 6.2 min.", "BoltzTraP2, band interpolation and Boltzmann transport, 5 runs (14 atoms, 9 bands): from 3 s (54 irreducible k-points) to 30 s (2,349 irreducible k-points) on 4 vCPUs (Intel Xeon), summing to 50 s.", "Together these used 1.7 vCPU-hours."]}}